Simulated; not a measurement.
{"formula": "K2SrHfH8", "space_group": "I-4", "property": "electric field gradients and quadrupole couplings", "method": {"name": "r²SCAN", "program": "dft", "known_error": "In our tests on 74 crystals, 83 quadrupole couplings of various elements lay typically 10% from the measured ones, and within 25% four times in five, though small ones can be far off."}, "notes": ["The gradients are for atoms at rest. Vzz is the tensor's principal value of largest size. A coupling is the size of eQVzz/h, for the isotope's tabulated quadrupole moment Q (Stone, IAEA, INDC(NDS)-0833, 2021). A site's number counts its element's sites in the structure's order.", "Spin–orbit coupling is left out, which can move the gradients at and beside Hf. In our tests it moved some heavy elements' by next to nothing, and Bi's in Bi₂Se₃ by over half.", "Our tests had no ²H.", "The remaining notes are on the crystal's structure and ground state.", "The gap in r²SCAN is typically 20 to 30% too narrow, by our tests."], "structure": {"cell": {"a": 6.203, "c": 8.895}, "sites": [["K", "2a", 0, 0, 0], ["K", "2c", 0, 0.5, 0.25], ["Sr", "2b", 0, 0, 0.5], ["Hf", "2d", 0, 0.5, 0.75], ["H", "8g", 0.1233, 0.3707, 0.5688], ["H", "8g", 0.1664, 0.7642, 0.6945]], "relaxed_in": "r²SCAN", "starting_structure": "a calculated one, made by putting other elements into a structure from the Materials Project or the Crystallography Open Database and relaxing it with the learned potential PET-OMat"}, "values": {"sites": {"K1": {"Vzz_1e21_V_per_m2": 2.74, "asymmetry": 0.0, "Vzz_axis": "along c", "isotope": "39K", "quadrupole_coupling_size_MHz": 4.0, "highest_NQR_line_MHz": 2.0}, "K2": {"Vzz_1e21_V_per_m2": 1.25, "asymmetry": 0.0, "Vzz_axis": "along c", "isotope": "39K", "quadrupole_coupling_size_MHz": 1.83, "highest_NQR_line_MHz": 0.914}, "Sr": {"Vzz_1e21_V_per_m2": 3.33, "asymmetry": 0.0, "isotope": "87Sr", "quadrupole_coupling_size_MHz": 24.6, "highest_NQR_line_MHz": 4.09}, "Hf": {"Vzz_1e21_V_per_m2": -21.0, "asymmetry": 0.0, "isotope": "177Hf", "quadrupole_coupling_size_MHz": 1711, "highest_NQR_line_MHz": 367}, "H1": {"Vzz_1e21_V_per_m2": 0.56, "asymmetry": 0.49, "isotope": "2H", "quadrupole_coupling_size_MHz": 0.038, "highest_NQR_line_MHz": 0.034}, "H2": {"Vzz_1e21_V_per_m2": 0.56, "asymmetry": 0.34, "isotope": "2H", "quadrupole_coupling_size_MHz": 0.039, "highest_NQR_line_MHz": 0.032}}}, "ground_state": {"method": "r²SCAN", "program": "dft", "energy_above_hull_meV_per_atom": 58, "magnetic_order": "none"}, "run_times": {"this_property": ["r²SCAN single point with electric field gradients (12 atoms, 6×6×6 k-mesh): 16 s on 4 vCPUs (Intel Xeon)."]}}